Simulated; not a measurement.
{"formula": "Hf3AuC", "space_group": "Cmcm", "property": "relaxed structure and formation energy", "method": {"name": "r²SCAN", "program": "our DFT code", "known_error": "On alloys and other crystals with few anions or none in our tests, it missed measured formation enthalpies by 0.05 eV per atom and volumes by 1.5% on average. Its competing phases and elements may have used any of our builds. Put on one zero, their energies agreed within 0.13 meV per atom in nine of ten, but about one magnetic run in fifty ended in another state."}, "notes": ["A learned potential took the relaxation's first steps, and DFT finished it. No distortion of lower symmetry was looked for, except any that an order of spins or orbitals brings, so the crystal may be unstable against one.", "The values with spin–orbit coupling rest on a further run, with no atom moved. All the others leave it out. In our tests on six compounds, our DFT code and VASP differed by 0.01 eV per atom on average in the coupling's effect on the formation energy.", "The hull is built from a list of measured and predicted phases of these elements, in the same method. Most of those were relaxed by a learned potential and then loosely by DFT, which in a few left the potential's cell as it was.", "In our tests the cohesive energies of 22 transition metals missed by 0.4 eV per atom on average, and a compound carries its elements' errors in proportion.", "The states at the Fermi level are averaged over about 0.1 eV.", "A label such as Hf1 counts that element's sites, in the structure's order.", "The formation energy is relative to hcp Hf, fcc Au and graphite.", "Our list of phases has no other structure of this formula, so none was compared."], "structure": {"cell": {"a": 3.346, "b": 11.616, "c": 8.952}, "sites": [["Hf", "4c", 0, 0.0491, 0.25], ["Hf", "8f", 0, 0.3735, 0.0526], ["Au", "4c", 0, 0.748, 0.25], ["C", "4a", 0, 0, 0]], "relaxed_in": "r²SCAN", "before_relaxation": {"source": "a calculated one from the Open Quantum Materials Database", "space_group": "Cmcm", "cell": {"a": 3.348, "b": 11.655, "c": 9.003}, "sites": [["Hf", "4c", 0, 0.0471, 0.25], ["Hf", "8f", 0, 0.3737, 0.0506], ["Au", "4c", 0, 0.7476, 0.25], ["C", "4a", 0, 0, 0]]}}, "values": {"formation_energy_eV_per_atom": -0.766, "energy_above_hull_meV_per_atom": 0, "cohesive_energy_eV_per_atom": 6.79, "band_gap_eV": 0.0, "states_at_fermi_level_per_eV_per_atom": 0.43, "unenhanced_sommerfeld_coefficient_mJ_per_K2_per_mol_of_atoms": 1.02, "density_g_per_cm3": 14.21, "volume_Å3_per_atom": 17.4, "magnetic_order": "none", "formation_energy_with_spin_orbit_eV_per_atom": -0.792, "band_gap_with_spin_orbit_eV": 0.0, "states_at_fermi_level_with_spin_orbit_per_eV_per_atom": 0.42, "dimensions_of_bonding": 3, "is_polar": false, "nearest_neighbours_Å": {"Hf–C": 2.28, "Hf–Au": 2.84}, "neighbours": {"Hf1": "2 C at 2.31 Å (151° apart), 2 Au at 2.85 Å and 10 Hf (4 at 3.18, 4 at 3.31 and 2 at 3.35 Å)", "Hf2": "2 C at 2.28 Å (95° apart), 3 Au (2 at 2.84 and 1 at 3.05 Å) and 10 Hf at 3.09 to 3.53 Å", "Au": "8 Hf (4 at 2.84, 2 at 2.85 and 2 at 3.05 Å) and 2 Au at 3.35 Å", "C": "6 Hf (4 at 2.28 and 2 at 2.31 Å) [CHf₆ octahedron, angles 85 to 95°]"}, "lowest_mixture_of_other_formulas": [{"formula": "Hf6AuC4", "space_group": "Cmcm", "share_of_atoms": 0.55, "formation_energy_eV_per_atom": -0.952, "structure_is_from": "Alexandria"}, {"formula": "Hf2Au", "space_group": "I4/mmm", "share_of_atoms": 0.45, "formation_energy_eV_per_atom": -0.461, "structure_is_from": "the Materials Project"}], "energy_above_that_mixture_meV_per_atom": -35}, "notes_on_the_results": {"notes": ["The relaxed crystal is itself among the listed phases, one from OQMD.", "No lower state came from starting with parallel spins."]}, "run_times": {"relaxation_and_ground_state": ["The learned potential PET-MAD, first guess at the structure, which DFT may not use (10 atoms): 13 s on 4 vCPUs (AMD EPYC).", "Our DFT code, r²SCAN single point, 5 runs (10 atoms): from 15 s (180 k-points, light settings) to 36 s (576 k-points) on 4 vCPUs (AMD EPYC), summing to 2.0 min.", "Our DFT code, r²SCAN relaxation (10 atoms, 288 k-points, 6 steps): 17 s on 16 vCPUs (AMD EPYC).", "Our DFT code, r²SCAN single point with band energies (10 atoms, 288 k-points, bands at 242 k-points): 22 s on 16 vCPUs (AMD EPYC).", "Our DFT code, r²SCAN single point with density of states (10 atoms, 108 k-points, 864-point k-mesh for the density of states): 10 s on 16 vCPUs (AMD EPYC).", "Our DFT code, r²SCAN+SOC single point with density of states (10 atoms, 108 k-points, 864-point k-mesh for the density of states): 40 s on 16 vCPUs (AMD EPYC).", "Together these used 33 vCPU-minutes."]}}